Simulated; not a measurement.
{"formula": "Ga4SbAs3", "space_group": "P-43m", "property": "thermal expansion", "method": {"name": "the quasi-harmonic approximation to first order (Grüneisen's relation), by finite displacements in r²SCAN+rVV10", "program": "The DFT code for the forces and stresses, with our own scripts for the phonons and their sums", "known_error": "In our test of r²SCAN on 31 insulators without moments, mostly simple and all bonded in three dimensions, the mean coefficient near 300 K was typically 9% from the measured one, and nine in ten were within 20%."}, "notes": ["The phonons are frozen waves at 5 special wavevectors, in supercells of up to 32 atoms, with the crystal pulled and pushed by up to 0.8%.", "The modes and the stiffness are kept as at 0 K, so above 300 K a real crystal's coefficient usually rises further than these do.", "The full quasi-harmonic approximation, which lets the crystal soften as it swells and here, as a simplification, takes each frequency as a straight line in the strain, tends to overshoot in insulators.", "The listed modes are at the volume of 0 K, and their Grüneisen parameters are for pressure from all sides. A single mode's is less sure than a group's, above all at a low frequency.", "Left out are defects, melting and other changes of phase, and any anharmonicity beyond the modes' shift with strain.", "A mean coefficient is over the directions, and at one temperature unless a range is named. The bulk moduli are Reuss's bound. Those at 0 and 300 K are the static lattice's at those temperatures' volumes, so they have only the softening that comes from swelling. The modes are grouped by frequency, and their Grüneisen parameters are weighted by heat capacity. Those, the thermal pressures and any compliances are at the volume of 0 K with zero-point motion, and the mean coefficient is the thermal pressure over three times the modulus there.", "Wavevectors q are in the reciprocal axes of the conventional cell.", "The values leave out spin–orbit coupling.", "The remaining notes are on the crystal's structure and ground state.", "With spin–orbit coupling a gap in r²SCAN+rVV10 is usually too narrow, so it needn't be nearer the real one than the gap without."], "caution": "The crystal's structure or ground state is in some doubt; see the notes after the results.", "structure": {"cell": {"a": 5.764}, "sites": [["Ga", "4e", 0.2584, 0.2584, 0.2584], ["Sb", "1a", 0, 0, 0], ["As", "3c", 0, 0.5, 0.5]], "relaxed_in": "r²SCAN+rVV10", "starting_structure": "an ordered model of a disordered alloy, made by putting other elements into a structure from the Materials Project or the Crystallography Open Database and relaxing it with the learned potential PET-OMat"}, "values": {"mean_linear_expansion_at_300_K_1e-6_per_K": 6.5, "mean_linear_expansion_by_temperature_1e-6_per_K": {"100 K": 3.1, "200 K": 5.7, "300 K": 6.5, "400 K": 6.7, "500 K": 6.9, "700 K": 7.0, "1000 K": 7.1, "1300 K": 7.1}, "mean_linear_expansion_from_300_to_1000_K_1e-6_per_K": 6.9, "fully_quasi_harmonic_expansion_at_300_K_1e-6_per_K": 6.6, "mean_gruneisen_parameter_at_300_K": 0.81, "mean_frequency_by_third_of_the_modes_cm-1": {"lowest": 76, "middle": 191, "highest": 248}, "gruneisen_parameter_by_third_of_the_modes": {"lowest": -0.1, "middle": 1.2, "highest": 1.4}, "part_of_mean_expansion_by_third_of_the_modes_1e-6_per_K": {"lowest": -0.3, "middle": 3.2, "highest": 3.6}, "thermal_pressure_at_300_K_MPa_per_K": 1.3, "zero_point_swelling_percent_of_volume": 0.36, "volume_at_300_K_Å3_per_atom": 24.11, "density_at_300_K_g_per_cm3": 5.38, "static_bulk_modulus_GPa": 69, "bulk_modulus_at_0_K_GPa": 68, "bulk_modulus_at_300_K_GPa": 67, "heat_capacity_at_constant_pressure_at_300_K_J_per_K_mol_atoms": 23.5, "specific_heat_at_300_K_J_per_g_K": 0.3, "calculated_wavevectors": [{"at": "q = (1/4, 0, 0)", "percent_of_zone": 12.5, "modes_as_cm-1_and_gruneisen_parameter": [[41, 0.3], [41, 0.3], [64, 1.3], [72, -0.9], [72, -0.9], [84, -0.4], [84, -0.4], [86, -0.4], [90, -0.4], [176, 1.19], [193, 1.29], [193, 1.29], [208, 1.16], [216, 1.07], [237, 1.6], [237, 1.6], [237, 1.59], [240, 1.72], [245, 1.58], [245, 1.58], [248, 1.09], [251, 1.36], [251, 1.36], [271, 1.09]]}, {"at": "q = (1/4, 1/4, 0)", "percent_of_zone": 25.0, "modes_as_cm-1_and_gruneisen_parameter": [[44, -0.1], [59, 0.4], [74, -0.9], [80, -0.3], [83, -0.2], [84, 0.1], [86, -0.3], [92, 0.9], [104, 0.1], [165, 1.2], [169, 1.2], [188, 1.26], [206, 1.24], [222, 1.34], [231, 1.34], [237, 1.63], [237, 1.54], [241, 1.66], [245, 1.4], [247, 1.42], [248, 1.43], [252, 1.49], [252, 1.35], [266, 1.14]]}, {"at": "q = (1/2, 1/4, 0)", "percent_of_zone": 25.0, "modes_as_cm-1_and_gruneisen_parameter": [[67, -0.1], [67, 0.0], [78, 0.0], [79, 0.2], [84, 0.0], [84, -0.2], [99, 0.2], [107, 0.1], [127, 1.1], [132, 1.2], [167, 1.1], [174, 1.13], [207, 1.4], [209, 1.33], [234, 1.5], [235, 1.4], [238, 1.58], [241, 1.6], [243, 1.51], [245, 1.43], [251, 1.45], [253, 1.51], [256, 1.31], [261, 1.18]]}, {"at": "q = (1/2, 1/4, 1/4)", "percent_of_zone": 25.0, "modes_as_cm-1_and_gruneisen_parameter": [[58, -0.7], [64, -0.5], [70, -0.1], [74, 0.2], [76, -0.3], [78, -0.2], [92, 0.2], [98, 0.2], [146, 1.0], [150, 1.0], [168, 0.9], [178, 0.96], [212, 1.51], [214, 1.45], [235, 1.39], [237, 1.54], [239, 1.45], [242, 1.45], [244, 1.6], [246, 1.47], [249, 1.36], [254, 1.49], [254, 1.36], [257, 1.24]]}, {"at": "q = (1/2, 1/2, 1/4)", "percent_of_zone": 12.5, "modes_as_cm-1_and_gruneisen_parameter": [[60, -0.7], [60, -0.7], [65, -0.7], [67, -0.7], [74, 0.0], [77, 0.0], [77, 0.0], [80, 0.0], [167, 0.8], [168, 0.9], [168, 0.9], [181, 1.0], [221, 1.52], [221, 1.52], [227, 1.33], [229, 1.51], [242, 1.66], [244, 1.34], [244, 1.34], [247, 1.46], [248, 1.47], [253, 1.42], [254, 1.39], [254, 1.39]]}]}, "ground_state": {"method": "r²SCAN+rVV10", "program": "dft", "energy_above_hull_meV_per_atom": 29, "magnetic_order": "none"}, "notes_on_the_results": {"notes": ["As a check, a set that samples the zone more coarsely (2 special wavevectors, in supercells of up to 32 atoms) gives a mean coefficient of 6.4 × 10⁻⁶/K and a mean Grüneisen parameter of 0.81. Both sets were chosen by the learned potentials PET-OMAD and PET-MAD, which give 6.3 and 7.2 × 10⁻⁶/K for the mean coefficient, on structures that the potentials relaxed and DFT didn't.", "In the coarser set of wavevectors, the Grüneisen parameters of the groups of modes differ by up to 0.02, and their mean frequencies by up to 1%.", "Modes with a negative Grüneisen parameter cancel 9% of what the rest adds to the mean coefficient. In the coarser set that share is 9%.", "In DFT the crystal has no imaginary mode at the wavevectors that were calculated for these numbers, near the volume that zero-point motion gives it. It is stable throughout the zone in the learned potentials PET-OMAD, PET-MAD and PET-OMat, on structures that the potentials relaxed and DFT didn't.", "A separate calculation of its harmonic spectrum, by frozen waves, found no imaginary mode at its own wavevectors.", "The remaining notes are on the crystal's structure and ground state.", "In r²SCAN+rVV10, a gap as narrow as this crystal's is often half the real one, or less."]}, "run_times": {"this_property": ["The learned potential PET-OMAD, relaxation, and quasi-harmonic phonons in supercells (8-atom unit cell): 40 s on 4 vCPUs (Intel Xeon).", "The learned potential PET-MAD, relaxation, and quasi-harmonic phonons in supercells (8-atom unit cell): 61 s on 4 vCPUs (Intel Xeon).", "The learned potential PET-OMat, relaxation, and quasi-harmonic phonons in supercells (8-atom unit cell): 53 s on 4 vCPUs (AMD EPYC).", "r²SCAN+rVV10 single point, 8 runs (8 atoms, 7×7×7 k-mesh): 10 to 15 s each on 4 vCPUs (AMD EPYC), summing to 1.7 min.", "r²SCAN+rVV10 single point, 56 runs (32 atoms): from 54 s (72 k-points) to 2.2 min (96 k-points, 530 eV cutoff) on 16 vCPUs (AMD EPYC), summing to 71 min.", "Together these used 19 vCPU-hours."]}}